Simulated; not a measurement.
{"formula": "Sc3SbO7", "space_group": "C222_1", "property": "Mössbauer parameters", "of": {"nucleus": "121Sb"}, "method": {"name": "r²SCAN", "program": "dft", "known_error": "In our tests its isomer shifts missed 16 measured ones by 0.5 mm/s on average, and its quadrupole couplings missed 83 measured ones of various elements, three of them Sb's, by 10% in the median."}, "notes": ["The parameters are for atoms at rest. Velocities are for the γ ray of 37.13 keV. The coupling is eQVzz, for the ground level's tabulated quadrupole moment Q of −543 mb (Stone, IAEA, INDC(NDS)-0833, 2021).", "The isomer shift is against InSb, from the density at the nucleus by a straight line that is fitted to the measured shifts of 16 sites. In our tests that line put InSb itself at +0.47 mm/s, and not at zero. How well it ranks similar crystals hasn't been tested.", "Spin–orbit coupling is left out, which can move the gradients at and beside Sb. In our tests it moved some heavy elements' by next to nothing, and Bi's in Bi₂Se₃ by over half.", "The remaining notes are on the crystal's structure and ground state.", "The gap in r²SCAN is typically 20 to 30% too narrow, by our tests."], "values": {"sites": {"Sb": {"isomer_shift_mm_per_s": 8.51, "quadrupole_coupling_mm_per_s": -5.44, "Vzz_1e21_V_per_m2": 12.4, "asymmetry": 0.18, "Vzz_axis": "at 79° to its shortest bond (to O)"}}}, "structure": {"cell": {"a": 7.142, "b": 9.998, "c": 7.087}, "sites": [["Sc", "4a", 0.0268, 0, 0], ["Sc", "8c", 0.2326, 0.2635, 0.7546], ["Sb", "4a", 0.5009, 0, 0], ["O", "4b", 0, 0.1282, 0.25], ["O", "4b", 0, 0.5812, 0.25], ["O", "4b", 0, 0.857, 0.25], ["O", "8c", 0.1942, 0.3681, 0.0399], ["O", "8c", 0.2096, 0.3755, 0.4679]], "relaxed_in": "r²SCAN", "starting_structure": "a calculated one from the Alexandria database"}, "ground_state": {"method": "r²SCAN", "program": "dft", "energy_above_hull_meV_per_atom": 58, "magnetic_order": "none"}, "notes_on_the_results": {"notes": ["By Löwdin's projections, Sb's valence shell holds 0.95 s and 1.79 p electrons, of which the p orbital along the axis of Vzz holds 0.58 electrons, and the two across it 0.60 each on average. These counts move charge from anions to cations, so they compare only between sites with like neighbours, and to about 0.03 electron. In our tests an imbalance of under 0.2 electron followed the gradient poorly. In a few test crystals an s electron was worth about −19 mm/s of shift, and a p electron +1."]}, "run_times": {"this_property": ["r²SCAN single point with electric field gradients (22 atoms, 144 k-points): 30 s on 4 vCPUs (AMD EPYC).", "r²SCAN single point (22 atoms, 144 k-points): 39 s on 4 vCPUs (AMD EPYC).", "Together these used 4.6 vCPU-minutes."]}}